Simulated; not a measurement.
{"formula": "KNiF3", "space_group": "Pm-3m", "property": "altermagnetism and spin splitting", "method": {"name": "r²SCAN+U (U = 2.4 eV on Ni)", "program": "dft", "known_error": "Its classing of a given order agreed with a second analysis for all 137 antiferromagnets in our tests, so it is as sure as the calculated order and structure."}, "notes": ["In the calculated order, spins are opposed in all of the Ni–Ni pairs at 4.02 Å and in none at 5.68 Å. The real crystal's pattern can be another.", "The remaining notes are on the crystal's structure and ground state.", "In our tests on five chlorides and bromides, the gap in r²SCAN with a U was up to 1.5 eV too narrow. We have tested no fluoride, whose gap may be several eV too narrow.", "r²SCAN+U can choose the wrong magnetic order, or give one to a crystal that really has none."], "caution": "The crystal's structure or ground state is in some doubt; see the notes after the results.", "structure": {"cell": {"a": 4.016}, "sites": [["K", "1a", 0, 0, 0], ["Ni", "1b", 0.5, 0.5, 0.5], ["F", "3c", 0, 0.5, 0.5]], "relaxed_in": "r²SCAN+U (U = 2.4 eV on Ni)", "starting_structure": "a measured one from the Crystallography Open Database"}, "values": {"is_altermagnet": false, "largest_spin_moment_within_a_sphere_μB": 1.74}, "measured": ["Measured: ordered moment 2.2 μB (perovskite, for Ni)."], "ground_state": {"method": "r²SCAN+U", "program": "dft", "energy_above_hull_meV_per_atom": 0, "magnetic_order": "antiferromagnetic"}, "notes_on_the_results": {"notes": ["It isn't an altermagnet, since a translation takes one spin's atoms to the other's, which makes the two spins' bands the same at every k-point. None of the orders that were searched is one.", "The remaining notes are on the crystal's structure and ground state.", "Learned potentials relaxed some other structures of this formula and put them higher, and DFT didn't calculate them, so one may still be lower."]}}